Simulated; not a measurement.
{"formula": "Sc3PtAg2", "space_group": "Cmmm", "property": "optical response and colour of a metal", "method": {"name": "r²SCAN", "program": "dft", "known_error": "In our tests on 21 metals, its reflectance near 633 nm missed the measured one by 4 percentage points in the median, but by 19 to 28 in copper, TiN and AuAl₂, and in an earlier test by 38 in VN."}, "notes": ["The spectrum is that of independent particles, without local fields or spin–orbit coupling. The free electrons' damping isn't calculated, but taken as 0.1 eV. The transitions between bands are smeared by 0.1 eV, and their lifetimes, which would smooth peaks and dips, are left out.", "A reflectance is a flat surface's at normal incidence, and the colour is that of its mirror reflection in daylight. They and ε are means over polarisations. The film is free-standing and has that mean ε, and the sunlight is AM1.5G. The sphere is far smaller than the wavelength, and a value for a range is a mean over photon energy. The dip is the lowest clear local minimum from 390 to 750 nm, and its place is only rough.", "r²SCAN puts the filled d bands of Ag too high, so any transitions from them begin too low, in a true metal by some tenths of an eV.", "The lowest plasmon is taken as the first energy at which ε₁ rises through zero with an ε₂ under 2, or under 5 if that zero is sharp. The strongest peak of energy loss can lie far higher. Over 8 eV ε₁ often grazes zero, so the plasmon can be many eV wide, and another zero could have counted. Its energy hasn't been tested against measurement."], "values": {"unscreened_plasma_energy_of_free_electrons_eV": 4.44, "least_unscreened_plasma_energy_over_polarisations_eV": 4.15, "polarisation_of_plasmon_and_onset": "along c", "lowest_plasmon_eV": 11.44, "interband_onset_eV": null, "reflectance_percent": {"450 nm": 29, "550 nm": 39, "633 nm": 53, "650 nm": 54}, "permittivity_at_633_nm": {"ε1": -4.2, "ε2": 7.2}, "dip_in_reflectance": {"wavelength_nm": 480, "reflectance_percent": 28}, "interband_ε2": {"0.5 eV": 63, "0.75 eV": 24, "1 eV": 14, "1.25 eV": 9.9, "1.5 eV": 8.1, "2 eV": 6.7, "3 eV": 7.1, "5 eV": 8.3}, "plasmonic_quality_−ε1/ε2_at_633_nm": 0.58, "colour_CIELAB": {"L*": 70, "a*": 10, "b*": 15, "C*": 18}, "sunlight_absorbed_by_an_opaque_piece_percent": 40, "daylight_through_a_10_nm_film_percent": 55, "width_of_hyperbolic_range_eV": 0.0, "absorption_of_a_small_sphere_in_water_um2_per_um3": {"400 to 700 nm": 29, "700 to 1350 nm": 8.3}, "mean_interband_ε2_from_800_to_2500_nm": 19}, "structure": {"cell": {"a": 4.748, "b": 14.289, "c": 6.761}, "sites": [["Sc", "4k", 0, 0, 0.2439], ["Sc", "8n", 0, 0.3289, 0.2364], ["Pt", "4i", 0, 0.1576, 0], ["Ag", "2b", 0.5, 0, 0], ["Ag", "2c", 0.5, 0, 0.5], ["Ag", "4j", 0, 0.1681, 0.5]], "relaxed_in": "r²SCAN", "starting_structure": "a calculated one from the Alexandria database"}, "ground_state": {"method": "r²SCAN", "program": "dft", "energy_above_hull_meV_per_atom": 35, "magnetic_order": "none"}, "notes_on_the_results": {"notes": ["The free electrons' plasma energy is 4.44 eV (4.5 along a, 4.1 along b and 4.6 along c). The plasmon is given for light polarised along c, where the crystal conducts best. That polarisation's ε₁ first rises through zero at 2.34 eV, but with an ε₂ of 5.7 that is too damped to count as a plasmon. The lowest zero that is sharp, or has little loss, is the plasmon at 11.44 eV.", "Up to 8 eV, the mean ε₂ of the transitions between bands has a local peak of 10 at 6.3 eV. For light polarised along c, the ε₂ of the transitions between bands is already over 1 at 0.3 eV, the lowest energy that is looked at, so no onset is given. A clear window, in which it stays under 1 just above the plasmon, is looked for only where the plasmon lies under 5 eV.", "At 633 nm, depending on the polarisation, it reflects 53% along a, 54% along b and 51% along c, a contrast of 4 points by the unrounded values.", "Between 0.5 and 5 eV, a small sphere of it in water absorbs with its most prominent peak at 2.22 eV, where its cross-section for each volume is 37 μm² per μm³ and ε is −1.9 + 5.5i for the polarisation that absorbs most. The sphere's plasmon needs ε₁ near −3.5 and a small ε₂.", "From 2.34 eV to 2.41 eV, ε₁ is negative for one polarisation and positive for another, and that is the widest of several such stretches. But to count as hyperbolic it has to be larger in size than ε₂ in both, and no such range is 0.05 eV wide. Within that stretch it comes nearest at 2.38 eV, where ε is −0.11 + 4.9i along a, −0.40 + 5.5i along b and 0.42 + 5.7i along c."]}, "run_times": {"this_property": ["r²SCAN single point with independent-particle optics (12 atoms, 270 k-points, 135-point k-mesh for the optics, 198 bands, k·p interpolation between the k-points): 2.1 min on 4 vCPUs (AMD EPYC)."]}}